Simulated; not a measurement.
{"film": "amorphous In–Ga–Zn oxide (In:Ga:Zn = 4:2:3)", "defect": "one added H", "method": "Plane-wave PAW DFT in VASP 6.6.1, with the potentials In_d, Ga_d_GW, Zn, O and H, at 450 eV, in a periodic amorphous cell of about 72 metal atoms, made self-consistent at the one k-point (¼, ¼, ¼). Each run begins with a rough one in PBEsol, which in a charged cell gives a BRMIX warning, as it starts from neutral atoms. Every run is a single point at a structure that r²SCAN relaxed in our DFT code, in a cell that a learned potential had quenched. A defect's structure is a minimum from a search about one site. It needn't be the lowest there, nor its charge the stable one. The cell has one defect for about 100 O, and a uniform background cancels any charge. Its O are matched to the perfect film's by the least movement, which also names any vacant site, and a distance from the defect is from the nearest of that site and its H. r²SCAN and LAK are meta-GGAs, and HSE06 is a screened hybrid. A quadrupole coupling, as NMR sees it, is C_Q = eQV_zz/h, where V_zz is the largest principal value in size of the electric field gradient at the nucleus, with the atoms at rest and no spin. η is that tensor's asymmetry, from 0 to 1, and near 1 the sign of C_Q means little. Q is 2.85783 for ²H, −25.58 for ¹⁷O, 772 for ¹¹⁵In, 107 for ⁷¹Ga and 122 for ⁶⁷Zn, in mb (Pyykkö, Mol. Phys. 116, 1328, 2018), the last good to 8%. The cores are frozen, so their polarisation is left out. The atoms described are any H, any hydroxyl's O, the nearest metal to any H on metal and, where electrons are trapped, the nearby metal or pair of metals whose spheres gain most s electrons in r²SCAN. Beside an H, those must also match the metals that hold the electrons in our DFT code. If that leaves no O or no metal, the most changed one is added, which is that within 4 Å whose 1s level the defect moves most, up or down. In, Ga and Zn count as bonded to O within 2.65, 2.35 and 2.5 Å, and to H within 2.45, 2.2 and 2.25, and H to O within 1.3.", "film's_making": "The film is modelled by 6 cubic, periodic and stoichiometric cells of 168 atoms, with no surface and no hydrogen of their own. A learned potential cooled each from a melt, at 10 K/ps from 1,900 to 700 K, at no pressure. 2 more of this film's cells were dropped for beginning to crystallise. r²SCAN relaxed the cells to zero pressure, though a cube keeps a shear stress of about 1 GPa, and aged them: it put a vacancy (neutral, and +2) or a proton at each O, or a hydride beside each metal atom, relaxed, undid that and relaxed again, and kept any form that was over 0.04 eV lower with no O–O or metal–metal bond. A wider search can still find lower ones. A sputtered or ALD film isn't made so, and its structure may differ.", "known_errors": "Against PySCF's r²SCAN with all electrons in 11 small molecules, the gradients at In, Ga and Zn were on average 10 to 12% too small with the usual potentials, and 2 to 4% with semicore ones, which free the next s and p shells. With either they were about 4% too small at O, and 3% too large at H. In four cells of amorphous InGaZnO₄, semicore potentials raised In's by 10%, Ga's by 9% and Zn's by 4%. No value here is corrected for that. In five defects' cells with the usual potentials, a cutoff of 600 eV or four k-points moved an element's in r²SCAN by under 1% on average. No larger cell was tried, and no second code has repeated a film.", "lab_check": "Against seven measured couplings of Zn, Ga and O in crystalline oxides and hydroxides, r²SCAN's median miss was 20%, which misses our bar of 15%, LAK's 20% and HSE06's 18%. r²SCAN's were 20 to 26% too small at three Ga, 43% at the one Zn, and up to 17% too large at three O. With semicore potentials, which we tried afterwards, its median miss was 18%. We found none at In or H, or in a film.", "series": "Quadrupole couplings: added H atoms in amorphous In–Ga–Zn oxide (In:Ga:Zn = 4:2:3)", "cell": {"name": "cell 6, site 152", "atoms_with_no_defect": "In32 Ga16 Zn24 O96", "side_Å": 13.03, "film's_density_g/cm³": 6.04}, "charge": "+1", "hydrogen_is": "a hydroxyl", "atoms_within_4_Å_of_the_defect_or_described_below,_by_their_numbers_in_this_cell,_xyz_in_Å": "H 168: 0.00 0.00 0.00; O 135: 0.05 0.41 -0.89; O 110: 0.40 0.99 1.79; O 146: 0.04 -2.18 1.03; In 24: 0.22 2.54 0.44; In 10: -1.86 0.97 -1.71; In 22: 2.25 0.61 -1.63; In 29: 0.90 -2.66 -0.77; Ga 45: -1.71 -2.07 1.45; Zn 49: 2.25 0.69 2.05; O 120: 1.93 -1.42 -2.15; O 137: 1.99 2.50 -0.63; O 143: 3.25 0.14 0.42; O 116: -1.38 2.99 -0.82; O 152: -1.95 -0.76 2.69; O 98: -3.30 1.18 -0.16; O 122: -2.91 -2.02 0.05; O 133: -0.45 -2.64 -2.57; In 26: -0.54 0.73 3.64; Zn 70: 1.06 -2.50 2.74; O 102: -2.99 -0.71 -2.34; O 91: 2.64 -1.29 2.68; Zn 55: -2.35 -2.55 -1.99", "nuclei": [{"nucleus": "²H of atom 168", "is": "a hydroxyl's H", "neighbours_(and_how_many_O_each_metal_has)": "nearest O at 0.978 and 2.08 Å; its O has In at 2.15 Å (5 O), In at 2.34 Å (6 O), In at 2.52 Å (5 O)", "C_Q_MHz": {"r²SCAN": 0.26, "LAK": 0.259, "HSE06": 0.261}, "η": {"r²SCAN": 0.06, "LAK": 0.06, "HSE06": 0.06}}, {"nucleus": "¹⁷O of atom 135", "is": "a hydroxyl's O", "neighbours_(and_how_many_O_each_metal_has)": "In at 2.15 Å (5 O), In at 2.34 Å (6 O), In at 2.52 Å (5 O); H at 0.978 Å", "from_the_defect_Å": 0.98, "in_the_perfect_film": "In at 2.06 Å (5 O), In at 2.15 Å (6 O), In at 2.25 Å (5 O)", "moved_from_there_Å": 0.16, "in_the_perfect_film_in_r²SCAN": {"C_Q_MHz": -4.41, "η": 0.74}, "C_Q_MHz": {"r²SCAN": -5.84, "LAK": -6.12, "HSE06": -5.85}, "η": {"r²SCAN": 0.9, "LAK": 0.82, "HSE06": 0.93}}, {"nucleus": "¹¹⁵In of atom 24", "is": "the most changed metal within 4 Å", "neighbours": "O at 2.05, 2.06, 2.07, 2.09 and 2.52 Å; nearest metal Zn at 3.18 Å", "from_the_defect_Å": 2.58, "in_the_perfect_film": "O at 2.05, 2.09, 2.11, 2.13 and 2.25 Å; nearest metal Zn at 3.14 Å", "moved_from_there_Å": 0.22, "in_the_perfect_film_in_r²SCAN": {"C_Q_MHz": 139, "η": 0.4}, "C_Q_MHz": {"r²SCAN": 163, "LAK": 160, "HSE06": 172}, "η": {"r²SCAN": 0.24, "LAK": 0.25, "HSE06": 0.26}}], "other_atoms_within_4_Å": {"columns": "the atom (and its neighbours), its distance from the defect in Å, C_Q in MHz in the perfect film in r²SCAN, the same here in r²SCAN, LAK and HSE06, and η here in r²SCAN", "rows": ["O 110 (In2Zn) 2.08 5.51 4.42 4.12 4.62 0.46", "O 146 (InGaZn) 2.41 5.86 5.07 4.62 5.31 0.45", "In 10 (5 O) 2.71 145 213 211 224 0.59", "In 22 (6 O) 2.85 216 139 138 147 0.61", "In 29 (5 O) 2.91 -218 -127 -126 -136 0.62", "Ga 45 (4 O) 3.05 16.4 13.9 14.0 14.5 0.41", "Zn 49 (4 O) 3.12 30.4 27.5 28.0 27.9 0.41", "O 120 (In2Zn2) 3.22 1.70 1.66 1.49 1.81 0.22", "O 137 (In3) 3.26 5.12 5.67 5.20 6.00 0.07", "O 143 (In2GaZn) 3.28 1.63 1.33 1.27 1.43 0.29", "O 116 (In3Zn) 3.39 1.93 -2.45 -2.31 -2.59 0.71", "O 152 (InGaZn2) 3.41 1.89 -1.76 -1.59 -1.93 0.27", "O 98 (In3, was In3Zn) 3.51 -2.23 -2.99 -2.78 3.21 0.95", "O 122 (In2GaZn) 3.54 -3.31 -3.24 -3.07 -3.37 0.51", "O 133 (InGaZn2) 3.71 -2.63 -2.44 -2.39 -2.48 0.27", "In 26 (6 O) 3.75 238 221 218 232 0.30", "Zn 70 (4 O) 3.86 -6.1 9.0 9.2 9.4 0.56", "O 102 (In2Zn2) 3.87 2.47 2.40 2.17 2.58 0.43", "O 91 (InGaZn2) 3.97 2.51 -2.43 -2.27 -2.61 0.84", "Zn 55 (4 O) 4.00 30.8 31.9 32.6 32.5 0.75"]}, "run_times": ["r²SCAN ground state, with core levels and field gradients, in VASP, 2 runs (168 to 169 atoms): 457 to 496 s each on 16 vCPUs (AMD EPYC).", "LAK ground state, with core levels and field gradients, in VASP (169 atoms): 790 s on 16 vCPUs (AMD EPYC).", "HSE06 ground state, with core levels and field gradients, in VASP (169 atoms): 3,156 s on 16 vCPUs (Intel Xeon)."]}